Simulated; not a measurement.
{"formula": "BiBO3", "space_group": "P2/c", "property": "phonon spectrum", "method": {"name": "harmonic phonons by finite displacements in r²SCAN", "program": "Our DFT code for the forces and phonopy 4.13 for the dynamical matrices, with our own scripts for the force constants, their interpolation and the sums", "known_error": "In our tests of r²SCAN, 11 of 136 crystals with a measured structure had an imaginary mode, and in 7 crystals whose lowest mode was at 20i to 73i cm⁻¹, VASP's lay within 9 cm⁻¹ of it. Those tests had phonopy's usual interpolation, and not this one, which hasn't been tested against measurement. It's least sure for the softest sound waves, which it can make too stiff or too soft, above all in layers, chains or molecules."}, "notes": ["The force constants are from frozen waves at 10 distinct wavevectors, on a superlattice that is at least 13 Å across.", "The LO–TO splitting is from Born charges and ε∞ found by perturbation theory in our DFT code with r²SCAN.", "The optical frequencies at Γ are without the shift of the longitudinal modes.", "The zone's boundary is listed only where a wave doubles the cell.", "A negative frequency is an imaginary one.", "Wavevectors q are in the reciprocal axes of the conventional cell.", "The vibrations are calculated without spin–orbit coupling, which can shift them with such heavy atoms.", "The remaining notes are on the crystal's structure and ground state.", "With spin–orbit coupling a gap in r²SCAN is usually too narrow, so it needn't be nearer the real one than the gap without."], "caution": "Some of these results are doubtful; see the notes after them.", "structure": {"cell": {"a": 4.425, "b": 4.861, "c": 6.262, "beta": 105.62}, "sites": [["Bi", "2e", 0, 0.2221, 0.25], ["B", "2f", 0.5, 0.7148, 0.25], ["O", "2f", 0.5, 0.4352, 0.25], ["O", "4g", 0.2374, 0.1416, 0.6313]], "relaxed_in": "r²SCAN", "starting_structure": "a calculated one from the Alexandria database"}, "values": {"has_imaginary_modes": true, "most_imaginary_frequency_cm-1": -71, "most_imaginary_at": "q = (0, 1/2, 0)", "highest_frequency_cm-1": 1397, "optical_frequencies_at_gamma_cm-1": [-51, 50, 65, 90, 101, 113, 126, 146, 176, 188, 196, 220, 295, 354, 374, 591, 591, 608, 625, 718, 730, 919, 939, 1155, 1172, 1267, 1270], "highest_longitudinal_frequency_at_gamma_cm-1": 1397, "frequencies_at_zone_boundary_cm-1": {"q = (0, 1/2, 0)": [-71, -31, 28, 51, 77, 87, 110, 123, 138, 175, 207, 224, 241, 250, 275, 305, 336, 381, 574, 584, 589, 600, 724, 728, 931, 944, 1157, 1175, 1302, 1397], "q = (0, 0, 1/2)": [29, 29, 62, 62, 88, 88, 126, 126, 133, 133, 163, 163, 206, 206, 319, 319, 374, 374, 580, 580, 618, 618, 734, 734, 929, 929, 1201, 1201, 1266, 1266], "q = (1/2, 1/2, 1/2)": [42, 42, 93, 93, 99, 99, 138, 138, 170, 170, 185, 185, 226, 226, 280, 280, 335, 335, 575, 575, 638, 638, 726, 726, 932, 932, 1187, 1187, 1266, 1266], "q = (1/2, 1/2, 0)": [45, 67, 96, 98, 99, 109, 123, 145, 155, 167, 217, 226, 238, 239, 269, 275, 343, 356, 556, 560, 632, 641, 724, 729, 921, 941, 1181, 1252, 1252, 1263], "q = (1/2, 0, 0)": [52, 68, 81, 94, 104, 116, 120, 160, 171, 184, 203, 219, 252, 254, 267, 332, 373, 421, 565, 572, 591, 605, 722, 737, 928, 937, 1184, 1249, 1262, 1289], "q = (0, 1/2, 1/2)": [52, 52, 63, 63, 92, 92, 130, 130, 177, 177, 234, 234, 247, 247, 311, 311, 359, 359, 556, 556, 592, 592, 730, 730, 936, 936, 1185, 1185, 1332, 1332], "q = (1/2, 0, 1/2)": [66, 66, 102, 102, 114, 114, 136, 136, 164, 164, 200, 200, 214, 214, 318, 318, 390, 390, 587, 587, 599, 599, 731, 731, 932, 932, 1200, 1200, 1265, 1265]}, "dispersion_cm-1": {"(ζ, 0, 0)": {"ζ = 0": [-51, 0, 0, 0, 50, 88, 90, 101, 113, 146, 166, 176, 188, 196, 295, 354, 372, 374, 591, 591, 613, 625, 720, 730, 919, 939, 1172, 1267, 1270, 1288], "ζ = 1/4*": [40, 40, 65, 86, 100, 111, 113, 131, 144, 170, 184, 207, 225, 236, 280, 333, 365, 379, 580, 581, 611, 614, 720, 734, 929, 935, 1179, 1257, 1265, 1285], "ζ = 1/2": [52, 68, 81, 94, 104, 116, 120, 160, 171, 184, 203, 219, 252, 254, 267, 332, 373, 421, 565, 572, 591, 605, 722, 737, 928, 937, 1184, 1249, 1262, 1289]}, "(0, ζ, 0)": {"ζ = 0": [-51, 0, 0, 0, 50, 65, 90, 101, 113, 126, 146, 176, 188, 220, 260, 295, 354, 408, 591, 603, 608, 625, 718, 730, 925, 939, 1155, 1172, 1267, 1397], "ζ = 1/4*": [-54, -16, 28, 54, 77, 81, 98, 120, 122, 174, 176, 196, 215, 253, 256, 278, 348, 388, 583, 597, 598, 613, 720, 730, 930, 943, 1156, 1174, 1286, 1393], "ζ = 1/2": [-71, -31, 28, 51, 77, 87, 110, 123, 138, 175, 207, 224, 241, 250, 275, 305, 336, 381, 574, 584, 589, 600, 724, 728, 931, 944, 1157, 1175, 1302, 1397]}, "(0, 0, ζ)": {"ζ = 0": [-51, 0, 0, 0, 50, 66, 90, 106, 113, 146, 161, 176, 188, 196, 295, 354, 357, 374, 591, 591, 610, 625, 730, 737, 919, 939, 1172, 1217, 1267, 1270], "ζ = 1/4*": [19, 26, 51, 57, 66, 79, 97, 109, 135, 142, 153, 169, 199, 202, 304, 341, 363, 375, 584, 586, 613, 624, 731, 737, 923, 935, 1182, 1213, 1267, 1267], "ζ = 1/2": [29, 29, 62, 62, 88, 88, 126, 126, 133, 133, 163, 163, 206, 206, 319, 319, 374, 374, 580, 580, 618, 618, 734, 734, 929, 929, 1201, 1201, 1266, 1266]}}, "density_of_states": {"bin_width_cm-1": 100, "percent_of_modes": [16, 20, 14, 10, 0, 7, 6, 7, 0, 7, 0, 5, 7, 2], "percent_imaginary": 0.3}, "mean_frequency_cm-1": null, "zero_point_energy_meV_per_atom": null, "vibrational_entropy_J_per_K_mol_atoms": null, "isochoric_heat_capacity_J_per_K_mol_atoms": null}, "ground_state": {"method": "r²SCAN", "program": "our DFT code", "energy_above_hull_meV_per_atom": 24, "magnetic_order": "none"}, "notes_on_the_results": {"notes": ["For the interpolation, each force constant, apart from the dipoles' part, which is summed by Ewald's method, is shared among its pair's periodic images, with weights that fall as the seventh power of their distance, and the shares are then adjusted to meet Born and Huang's conditions of rotational invariance and zero stress. That leaves the modes at the superlattice's own wavevectors as they were calculated.", "There are imaginary modes at 2 of the 10 wavevectors that were calculated. The lowest calculated mode is 71i cm⁻¹ at q = (0, 1/2, 0). It has 70% of its kinetic energy on O and 29% on Bi. O moves furthest. So the crystal would distort at 0 K, unless zero-point motion prevents it. Heat can make such a structure stable, which harmonic phonons can't show.", "The sums over the modes don't count as values, since they need every mode to be real. With every imaginary mode, which is 0.3% of all, taken as a real one of the same size, the sums over the zone give a mean frequency of 462 cm⁻¹, a zero-point energy of 86.0 meV per atom, and at 298 K an entropy of 21.8 and a heat capacity of 16.9 J/(K·mol of atoms). The lowest gap in the spectrum runs from 421 to 552 cm⁻¹.", "The dispersion's lines are in the reciprocal axes of the conventional cell, and run from Γ up to the wave that doubles the primitive cell. A point with * is interpolated, which is least sure for the lowest branches, and can make a real mode imaginary, or an imaginary one real. At ζ = 0 the longitudinal modes have their shift for that direction.", "The remaining notes are on the crystal's structure and ground state.", "Another structure of this formula, a measured one (COD 7209481) in space group P2_1/c, lies 24 meV per atom below the crystal.", "Without spin–orbit coupling, a wide gap in r²SCAN of an oxide of Bi is typically within about 10% of the measured edge of absorption."]}, "run_times": {"this_property": ["Our DFT code, r²SCAN single point, 19 runs (10 atoms, 128 k-points): 12 to 22 s each on 4 vCPUs (Intel Xeon), summing to 6.0 min.", "Our DFT code, r²SCAN single point, 87 runs: from 10 s (20 atoms, 64 k-points) to 64 s (40 atoms, 32 k-points) on 16 vCPUs (Intel Xeon), summing to 31 min.", "Our DFT code, r²SCAN DFPT permittivity and Born charges with their ground state (10 atoms, 72 k-points, further k-points of its own for the field's response): 14 s on 16 vCPUs (Intel Xeon).", "phonopy, phonon spectrum and thermal properties from given force constants (10 atoms): 4 s on 4 vCPUs (AMD EPYC).", "phonopy, phonon spectrum and thermal properties from given force constants (10 atoms): 13 s on 1 vCPU (Intel Xeon).", "phonopy, phonon density of states from given force constants (10 atoms): 5 s on 1 vCPU (Intel Xeon).", "phonopy, phonon dispersion from given force constants (10 atoms): 1 s on 1 vCPU (Intel Xeon).", "Together these used 8.7 vCPU-hours."]}}